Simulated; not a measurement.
{"formula": "LaPSe4", "space_group": "P2_1/m", "property": "effective masses", "method": {"name": "r²SCAN+rVV10 without spin–orbit coupling or phonons, as the bare bands' conductivity masses, averaged over each edge's carriers at 300 K", "program": "The DFT code and BoltzTraP2 26.3.1", "known_error": "In our tests against HSE06 with spin–orbit coupling, r²SCAN's mean masses were 8% off for the electrons of 12 semiconductors and 13% off for the holes of nine, which were mostly too light."}, "notes": ["The layers lie in the ab plane.", "A carrier's mass is the harmonic mean over directions.", "The distance to the next band is the least at one k-point, among the states within 0.1 eV of the edge.", "Coordinates of k are in the reciprocal axes of the conventional cell.", "The remaining notes are on the crystal's structure and ground state.", "The gap in r²SCAN+rVV10 is typically 20 to 30% too narrow, by our tests."], "caution": "The crystal's structure or ground state is in some doubt; see the notes after the results.", "values": {"electron_mass_mₑ": 0.82, "electron_masses_by_direction_mₑ": {"along b": 0.44, "at 7° from a": 1.1, "at 7° from the normal to the ab plane": 2.2}, "electron_mass_within_layers_mₑ": 0.63, "electron_density_of_states_mass_mₑ": 2.0, "effective_density_of_conduction_states_at_300_K_per_cm3": 7e+19, "conduction_bottom_at": "zone-boundary point k = (0.5, 0, −0.5)", "distance_to_the_next_conduction_band_eV": 0.27, "hole_mass_mₑ": 1.7, "hole_masses_by_direction_mₑ": {"along b": 0.85, "at 15° from [10−1]": 1.9, "at 19° from [101]": 18}, "hole_mass_within_layers_mₑ": 1.5, "hole_density_of_states_mass_mₑ": 3.8, "effective_density_of_valence_states_at_300_K_per_cm3": 1.9e+20, "valence_top_at": "Γ", "distance_to_the_next_valence_band_eV": 0.09}, "structure": {"cell": {"a": 6.877, "b": 6.819, "c": 7.355, "beta": 93.87}, "sites": [["La", "2e", 0.2149, 0.25, 0.435], ["P", "2e", 0.705, 0.25, 0.2842], ["Se", "2e", 0.4435, 0.25, 0.1047], ["Se", "2e", 0.6469, 0.25, 0.5808], ["Se", "4f", 0.1039, 0.0037, 0.7639]], "relaxed_in": "r²SCAN+rVV10", "starting_structure": "a calculated one from the Open Quantum Materials Database"}, "ground_state": {"method": "r²SCAN+rVV10", "program": "dft", "energy_above_hull_meV_per_atom": 37, "magnetic_order": "none"}, "notes_on_the_results": {"notes": ["The remaining notes are on the crystal's structure and ground state.", "The crystal's relaxation began in space group P-1 with 12 atoms in the primitive cell, and ended within 0.03 Å of the higher symmetry of space group P2_1/m.", "The crystal lies 37 meV per atom above another structure of this formula, one built by analogy with a form of LaPS₄, in space group I4_1/acd."]}, "run_times": {"this_property": ["r²SCAN+rVV10 single point with band energies, 5 runs (12 atoms, 36 k-points): from 10 s (bands at 74 k-points) to 24 s (bands at 320 k-points) on 16 vCPUs (AMD EPYC), summing to 98 s.", "r²SCAN+rVV10 single point with band energies (12 atoms, 36 k-points, bands at 1 k-point): 22 s on 4 vCPUs (AMD EPYC).", "BoltzTraP2, band interpolation and Boltzmann transport (12 atoms, 5 bands, 594 irreducible k-points): 7 s on 4 vCPUs (AMD EPYC).", "Together these used 28 vCPU-minutes."]}}